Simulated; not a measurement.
{"formula": "ZrAl3", "space_group": "I4/mmm", "property": "relaxed structure and ground state", "method": {"name": "OFR2", "program": "VASP 6.6.1", "in_general": "The crystal is relaxed with density functional theory in VASP, a plane-wave PAW code, using OFR2, a meta-GGA functional that takes the density's Laplacian in place of the orbitals' kinetic energy, with spin. DFT starts from a learned potential's guess (PET-MAD or PET-OMat) where that lies near the starting structure, and from the starting structure too where the guess goes far. A few collinear magnetic orders are tried wherever a moment survives, and the relaxation keeps the starting symmetry unless such an order lowers it. All this is at 0 K, for perfectly ordered crystals, without zero-point energy, spin–orbit coupling, a Hubbard U or long-range dispersion forces. VASP gives the energies, forces and stresses, and our own optimiser moves the atoms and the cell, with the stress corrected for the finite cutoff. In our tests 14 of 17 magnets with up to four atoms gave a result, for 4 to 38 core-hours each, and most larger ones hadn't after three hours on 16 CPUs. Its stress missed its energy's slope by enough to move the volumes of elemental H, Mn and Fe by 4 to 5%, and its forces on Zr were noisy by up to 0.08 eV/Å. Two elements that it doesn't take here converged in it to energies that seem too low by over 0.1 eV per atom, and a compound could do the same.", "caveats": ["In our tests this functional took one or more elements, which it isn't run on, to energies that seem too low by over 0.1 eV per atom. A compound could do the same."]}, "structure": {"cell": {"a": 3.991, "c": 17.195}, "sites": [["Zr", "4e", 0, 0, 0.1193], ["Al", "4c", 0, 0.5, 0], ["Al", "4d", 0, 0.5, 0.25], ["Al", "4e", 0, 0, 0.3747]], "relaxed_in": "OFR2", "starting_structure": "a measured one from the Crystallography Open Database", "before_relaxation": {"space_group": "I4/mmm", "cell": {"a": 3.999, "c": 17.283}, "sites": [["Zr", "4e", 0, 0, 0.1189], ["Al", "4c", 0, 0.5, 0], ["Al", "4d", 0, 0.5, 0.25], ["Al", "4e", 0, 0, 0.375]]}}, "values": {"volume_Å3_per_atom": 17.12, "density_g_per_cm3": 4.17, "formation_energy_eV_per_atom": -0.508, "band_gap_eV": 0.0, "magnetic_order": "none"}, "measured": ["Measured at an unlisted temperature: a = 3.999 Å and c = 17.283 Å (Ma et al., Acta Crystallographica B, 1992; COD 2100751). The relaxed volume is 0.9% smaller. In the measured cell, the relaxed fractional coordinates put every atom within 0.01 Å of its measured place."], "notes_on_the_results": {"notes": ["Relaxed ZrAl₃: space group I4/mmm, 8 atoms in the primitive cell, 17.12 Å³ per atom, 4.17 g/cm³", "Neighbours: Zr has 12 Al (4 at 2.82, 4 at 2.86 and 4 at 3.01 Å) [cuboctahedron]. Al1 has 8 Al (4 at 2.82 and 4 at 2.94 Å) and 4 Zr at 2.86 Å [cuboctahedron]. Al2 has 8 Al (4 at 2.82 and 4 at 2.93 Å) and 4 Zr at 3.01 Å [cuboctahedron]. Al3 has 4 Zr at 2.82 Å and 8 Al (4 at 2.93 and 4 at 2.94 Å) [cuboctahedron]. The shortest Zr–Zr distance is 3.99 Å.", "Formation energy: −0.508 eV per atom, from hcp Zr (space group P6_3/mmc) and fcc Al (space group Fm-3m).", "Magnetism: no moments survive from a start with parallel spins.", "Band gap (OFR2): none, so it is a metal. Its electrons could fill whole bands, but these overlap the next by at least 1.94 eV. The density of states at the Fermi level, averaged over about 0.1 eV, is 0.24 per eV per atom."]}, "run_times": {"this_calculation": ["VASP, OFR2 single point, 2 runs (8 atoms): 17 min (400 k-points) and 24 min (75 k-points, spin-polarised, light settings) on 4 vCPUs (AMD EPYC).", "The learned potential PET-OMat, finite-difference Hessian to precondition DFT's relaxation, 2 runs (8 atoms): 9 to 12 s each on 4 vCPUs (Intel Xeon).", "VASP, OFR2 relaxation, 2 runs (8 atoms): 7.9 min (400 k-points, 3 steps) and 16 min (144 k-points, 5 steps) on 16 vCPUs.", "VASP, OFR2 single point with band energies (8 atoms, 400 k-points, bands at 87 k-points): 13 min on 16 vCPUs (AMD EPYC).", "Together these used 13 vCPU-hours."]}}